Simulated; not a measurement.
{"formula": "GdCrON", "space_group": "Pca2_1", "property": "effective masses", "method": {"name": "r²SCAN without spin–orbit coupling or phonons, as the bare bands' conductivity masses, averaged over each edge's carriers at 300 K", "program": "The DFT code and BoltzTraP2 26.3.1", "known_error": "We have no test on magnets or on bands as narrow as its holes', whose masses depend strongly on the functional, and whose real carriers often hop as small polarons."}, "notes": ["A carrier's mass is the harmonic mean over directions.", "The distance to the next band is the least at one k-point, among the states within 0.1 eV of the edge.", "Spin–orbit coupling on its heavy atoms can change the masses markedly.", "The moments are held in their order, which a real crystal may have lost at 300 K. Another order, even of nearly the same energy, can halve or double a heavy mass.", "Coordinates of k are in the reciprocal axes of the conventional cell.", "The remaining notes are on the crystal's structure and ground state.", "r²SCAN can choose the wrong magnetic order, or give one to a crystal that really has none."], "caution": "Some of these results are doubtful; see the notes after them.", "structure": {"cell": {"a": 6.259, "b": 6.461, "c": 5.313}, "sites": [["Gd", "4a", 0.0853, 0.2013, 0], ["Cr", "4a", 0.128, 0.6387, -0.0014], ["O", "4a", 0.0669, 0.116, 0.5848], ["N", "4a", 0.1249, 0.4961, 0.3279]], "relaxed_in": "r²SCAN", "starting_structure": "a calculated one from the Open Quantum Materials Database"}, "values": {"electron_mass_mₑ": 1.8, "electron_masses_by_direction_mₑ": {"along a": 1.3, "along c": 1.6, "along b": 3.0}, "electron_density_of_states_mass_mₑ": 2.5, "effective_density_of_conduction_states_at_300_K_per_cm3": 9.8e+19, "conduction_bottom_at": "zone-boundary point k = (0.5, 0.5, 0)", "distance_to_the_next_conduction_band_of_its_spin_eV": 0.14, "hole_mass_mₑ": 3.6, "hole_masses_by_direction_mₑ": {"along c": 2.5, "along a": 3.1, "along b": 8.9}, "hole_density_of_states_mass_mₑ": 6.8, "effective_density_of_valence_states_at_300_K_per_cm3": 4.4e+20, "valence_top_at": "near k = (0.5, 0.44, 0.43)", "distance_to_the_next_valence_band_of_its_spin_eV": 0.0}, "ground_state": {"method": "r²SCAN", "program": "dft", "energy_above_hull_meV_per_atom": 364, "magnetic_order": "antiferromagnetic"}, "notes_on_the_results": {"notes": ["HSE06 puts the valence top at zone-boundary point k = (0.5, 0, 0.5), so the holes' masses may differ from these.", "The gap of these bands, 0.89 eV, is well under HSE06's, 1.60, but HSE06 can overstate the gaps of such compounds, so either may be the nearer.", "The remaining notes are on the crystal's structure and ground state.", "Without a U, the gap in r²SCAN of a compound with moments on an open d shell can be several times too narrow."]}, "run_times": {"this_property": ["r²SCAN single point with band energies, 7 runs (16 atoms, 180 k-points, spin-polarised): from 35 s (bands at 1 k-point) to 2.9 min (bands at 320 k-points) on 16 vCPUs (Intel Xeon), summing to 11 min.", "BoltzTraP2, band interpolation and Boltzmann transport (16 atoms, 12 bands, 647 irreducible k-points): 37 s on 4 vCPUs (AMD EPYC).", "Together these used 3.0 vCPU-hours."]}}